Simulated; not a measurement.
{"formula": "BaRh2GaSn", "space_group": "I4mm", "property": "plasma frequency and Fermi velocity", "method": {"name": "r²SCAN", "program": "The DFT code and BoltzTraP2 26.3.1", "known_error": "In our tests on 28 metals, its plasma frequencies missed the measured ones by 13% in the median and were mostly too high, most of all in the magnets Fe and FeSn, at 1.7 and 2.6 times the measured."}, "notes": ["BoltzTraP2 interpolated the bands from 180 irreducible k-points. The sums over the Fermi surface are at 300 K, without spin–orbit coupling. The plasma frequency is Drude's, unscreened. All electrons are taken to have one mean free path λ, which isn't calculated. Correlations that make electrons heavier are left out."], "values": {"plasma_frequency_eV": 3.54, "rms_fermi_velocity_1e5_m_per_s": 5.38, "resistivity_times_mean_free_path_1e-16_ohm_m2": 22.4, "lowest_plasma_frequency_eV": 2.84, "highest_plasma_frequency_eV": 4.65, "resistivity_times_mean_free_path_along_best_axis_1e-16_ohm_m2": 13.5, "resistivity_times_mean_free_path_along_worst_axis_1e-16_ohm_m2": 33.3}, "structure": {"cell": {"a": 4.439, "c": 11.519}, "sites": [["Ba", "2a", 0, 0, 0], ["Rh", "4b", 0, 0.5, 0.2362], ["Ga", "2a", 0, 0, 0.643], ["Sn", "2a", 0, 0, 0.353]], "relaxed_in": "r²SCAN", "starting_structure": "a calculated one from the Open Quantum Materials Database"}, "ground_state": {"method": "r²SCAN", "program": "dft", "energy_above_hull_meV_per_atom": 21, "magnetic_order": "none"}, "notes_on_the_results": {"notes": ["The plasma frequency is 2.84 eV in the ab plane and 4.65 along c, with a root mean square of 3.54. On their own k-mesh, these sums have 0.38 states per eV and atom at the Fermi level.", "The resistivity times λ is 33.3 × 10⁻¹⁶ Ω m² in the ab plane and 13.5 along c, with a harmonic mean of 22.4."]}, "run_times": {"this_property": ["r²SCAN single point with band energies, 3 runs (5 atoms, 400 k-points): from 22 s (bands at 87 k-points) to 35 s (bands at 320 k-points) on 4 vCPUs (AMD EPYC), summing to 86 s.", "BoltzTraP2, band interpolation and Boltzmann transport, 2 runs (5 atoms, 4 bands): 5 s (87 irreducible k-points) and 5 s (180 irreducible k-points) on 4 vCPUs (AMD EPYC).", "Together these used 6.4 vCPU-minutes."]}}